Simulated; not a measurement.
{"subject": "Segregation of Cl in place of N to the (11-21) twin boundary of TaN (WC type)", "series": ["Guests in place of N at the (11-21) twin boundary of TaN (WC type), in which the guest changes", "Cl in place of N at the grain boundaries of TaN (WC type), in which the boundary changes"], "method": "Plane-wave PAW r²SCAN, at a cutoff of 510 eV, with no spin–orbit coupling, zero-point energy or entropy. The periodic cell has 176 sites and one guest for every 0.66 nm² of the boundary, 8.2 Å from its images. Its size is fixed, and its second boundary, whose atoms are held, is 14.7 Å away. The learned potential PET-MAD proposed forms at the boundary from 30 starts. r²SCAN relaxed 3 of those forms, mostly the likeliest to be lowest. The perfect crystal, in a cell of 128 sites, was searched likewise. Throughout, the perfect crystal included, the guest replaces one N atom. It may prefer another sort of site, which isn't compared here. A guest beside a vacancy wasn't tried, and a large one may lie lower there. Relaxations ran to 0.015 eV/Å, looser than the program's default, on 6 k-points with a Gaussian smearing of 0.25 eV. Each energy is a single point on 31 k-points, at a smearing of 0.15 eV, with a search for lower electronic states, extrapolated to no smearing. In those the program solves a few k-points and interpolates to the rest, which isn't its default, and the search's trials take a coarser mesh. The other cells' meshes are about as dense. The other methods are such single points on r²SCAN's lowest structures, scaled to their own volume of TaN: PBEsol (480 eV, lengths × 0.9954) and RPBE (480 eV, lengths × 1.0098). Neighbours are an element's atoms up to 1.25 times as far as its nearest. A segregation energy is a form's energy less that of the guest's lowest form in the perfect crystal, so a negative one means that the boundary binds it. The perfect crystal's lowest form was also relaxed in r²SCAN in a cell of 432 sites. That changes its lowest energy by -0.21 eV in r²SCAN, and the segregation energies count from there. PBEsol and RPBE take r²SCAN's change. Whether the guest would dissolve or precipitate isn't tested.", "known_errors": "In our tests on 6 cases in conducting compounds, twice the area moved the lowest segregation energy by 0.03 eV on average (3% of the mean size, and at most 0.05 eV), and the change in the work of separation by 0.02 eV on average (2% of the mean size, and at most 0.03 eV). Harder searches on other potentials found a form over 0.05 eV lower, in the bulk or at the boundary, in 1 of 20 random cases, and on the faces in 1 of 20. The wider cells were of NiAl, RuAl and TiN, the searches were in those, ZrN and TaN, and neither had a silicide or an antisite. ", "lab_check": "Too few measurements could be compared to pass or fail our segregation energies in conducting compounds. Against the only one, a loosely measured free energy in NiAl, r²SCAN bound the guest too strongly, by 438% of the measured size.", "clean_boundary": {"method": "r²SCAN", "crystal": "WC type", "disorientation_deg": 78.97, "energy_J_m2": 2.446, "excess_volume_A": 0.28, "work_of_separation_J_m2": 4.79, "roomiest_hole_radius_A": 1.85, "roomiest_hole_radius_in_the_bulk_A": 1.84, "repeat_in_coincidence_cells": 1, "found_by": "A search of 649 trials on interatomic potentials, ranked by the learned PET-MAD, varied the grains' slide, the boundary's number of atoms and its repeat, at the crystal's composition. r²SCAN relaxed the lowest candidates, and this is the lowest of those that ended soundly, or the simplest that ties with it."}, "in_the_perfect_crystal": [{"form": "in place of N", "r²SCAN": {"site_without_the_guest": {"neighbours": "6 Ta at a mean 2.23 Å and 8 N at a mean 2.92 Å", "Voronoi_volume_A3": 10.8}, "guest_to_neighbours_A": {"Ta": [2.34, 2.34, 2.34, 2.34, 2.34, 2.34], "N": [2.91, 2.91, 2.95, 2.95, 2.95, 2.95, 2.95, 2.95]}, "guest_Voronoi_volume_A3": 12.0, "largest_move_of_the_host_A": 0.11, "guest_Bader_charge_e": -1.05}}], "at_the_boundary": [{"form": "in place of N, 1.5 Å from the plane", "such_places_per_nm2": 12.15, "r²SCAN": {"site_without_the_guest": {"neighbours": "5 Ta at a mean 2.20 Å and 8 N at a mean 2.96 Å", "Voronoi_volume_A3": 11.6}, "guest_off_that_site_A": 0.32, "guest_to_neighbours_A": {"Ta": [2.39, 2.41, 2.42, 2.43, 2.44, 2.77], "N": [2.69, 2.83, 2.95, 2.96, 2.98, 3.13, 3.15, 3.18]}, "guest_Voronoi_volume_A3": 13.2, "largest_move_of_the_host_A": 0.33, "guest_Bader_charge_e": -0.94, "segregation_energy_eV": -1.51}}, {"form": "in place of N, on the plane (the roomiest site)", "such_places_per_nm2": 6.07, "r²SCAN": {"site_without_the_guest": {"neighbours": "6 Ta at a mean 2.30 Å and 8 N at a mean 3.04 Å", "Voronoi_volume_A3": 11.7}, "guest_to_neighbours_A": {"Ta": [2.35, 2.35, 2.44, 2.44, 2.52, 2.52], "N": [2.88, 2.88, 3.05, 3.05, 3.18, 3.18, 3.18, 3.18]}, "guest_Voronoi_volume_A3": 13.4, "largest_move_of_the_host_A": 0.17, "guest_Bader_charge_e": -0.98, "segregation_energy_eV": -1.21}}, {"form": "in place of N, 2.8 Å from the plane (the tightest site)", "such_places_per_nm2": 12.15, "r²SCAN": {"site_without_the_guest": {"neighbours": "6 Ta at a mean 2.23 Å and 8 N at a mean 2.93 Å", "Voronoi_volume_A3": 10.8}, "guest_to_neighbours_A": {"Ta": [2.34, 2.34, 2.35, 2.35, 2.35, 2.37], "N": [2.83, 2.91, 2.91, 2.91, 2.94, 2.98, 2.98, 3.06]}, "guest_Voronoi_volume_A3": 12.1, "largest_move_of_the_host_A": 0.16, "guest_Bader_charge_e": -1.05, "segregation_energy_eV": -0.01}}], "lowest_form": {"segregation_energy_eV": {"r²SCAN": -1.51, "PBEsol": -1.48, "RPBE": -1.47}, "agreement": "The methods agree on the sign. In r²SCAN, PBEsol and RPBE the boundary binds the guest. They span 0.04 eV, or 3% of the largest."}, "cohesion": {"method": "The cell is parted at a weak cut, though not the weakest, by 13 Å of vacuum, with a dipole correction, and relaxed. The change in the work of separation is the guest's energy on the faces less that in its lowest form at the boundary (Rice and Wang's measure), so a positive one strengthens it and a negative one embrittles it. This is ideal brittle parting, with no plasticity, and it matters only as far as the guest gathers there. r²SCAN relaxed 3 of the potential's forms on the faces.", "lab_check": "Too few measurements could be compared to pass or fail our changes to cohesion in conducting compounds. r²SCAN had the right sign for 0 of 2 guests that mechanical tests find to strengthen NiAl's boundaries, or for 2 of 2 with the guest left where the cut finds it. No other compound was checked.", "doubts": ["Some of these results are doubtful; see the notes after them."], "with_the_guest_in_its_lowest_form_on_or_just_under_either_face": {"form": "in place of N, 0.7 Å beyond the outermost plane of a face that ends in N and Ta", "r²SCAN": {"site_without_the_guest": {"neighbours": "3 Ta at a mean 2.14 Å"}, "guest_off_that_site_A": 0.66, "guest_to_neighbours_A": {"Ta": [2.57, 2.66, 2.67], "N": [3.1, 3.27, 3.28, 3.31]}, "largest_move_of_the_host_A": 0.3, "guest_Bader_charge_e": -0.72, "change_in_work_function_eV": -0.29, "segregation_energy_eV": -6.75}, "change_in_work_of_separation_eV_per_guest": {"r²SCAN": -5.24, "PBEsol": -4.77, "RPBE": -4.89}, "at_this_coverage": {"r²SCAN": {"J_m2": -1.27, "percent_of_the_clean_work": -26.6}}, "agreement": "The methods agree on the sign. In r²SCAN, PBEsol and RPBE it lowers the work of this parting, which may not be the easiest. They span 0.47 eV, or 9% of the largest."}, "with_the_guest_left_where_that_cut_finds_it": {"form": "2.4 Å beyond the outermost plane of a face that ends in Ta, with one N site left empty on the other face", "r²SCAN": {"site_without_the_guest": {"neighbours": "5 Ta at a mean 2.20 Å and 7 N at a mean 2.89 Å", "Voronoi_volume_A3": 13.3}, "guest_to_neighbours_A": {"Ta": [2.33]}, "largest_move_of_the_host_A": 0.26, "guest_Bader_charge_e": -0.68, "change_in_work_function_eV": 0.76, "segregation_energy_eV": -5.7}, "change_in_work_of_separation_eV_per_guest": {"r²SCAN": -4.19, "PBEsol": -3.56, "RPBE": -4.39}, "at_this_coverage": {"r²SCAN": {"J_m2": -1.02, "percent_of_the_clean_work": -21.3}}, "agreement": "The methods agree on the sign. In r²SCAN, PBEsol and RPBE it lowers the work of this parting, which isn't the easiest. They span 0.83 eV, or 19% of the largest."}, "notes_on_the_results": {"doubts": ["In r²SCAN, on the faces, the cell without the guest is magnetic, which may be an artefact."]}}, "structure": {"about": "The lowest form at the boundary, relaxed in r²SCAN, in Å, from the guest outwards. The boundary is normal to z.", "cell": [[5.086, 6.474, 0.0], [-5.086, 6.474, 0.0], [0.0, 0.0, 29.35]], "atoms": "Cl 0.00 0.00 0.00; Ta -0.78 -2.07 -0.91; Ta 1.91 -1.42 0.41; Ta 1.85 1.30 -0.85; Ta -0.90 2.19 0.54; Ta -0.77 0.62 -2.23; N -2.30 0.67 1.21; Ta -1.16 -1.39 2.10; N 0.48 0.01 2.79; N 0.33 -2.65 1.25; N -2.44 -0.69 -1.54; N 0.09 2.57 -1.50; N 2.64 -0.66 -1.54; N 0.09 -1.34 -2.84; Ta 1.39 1.92 2.08; N 2.86 0.62 1.23; Ta -3.32 -1.32 0.40; Ta -3.27 1.27 -0.86; Ta -1.20 1.23 3.33; Ta 1.79 -2.64 -2.23; Ta 1.80 -0.06 -3.50; N -2.45 -3.22 -0.30; Ta 1.35 -2.00 3.32; N 0.39 3.88 1.33; N -2.46 3.28 -0.38; N -2.44 1.89 -2.87; N 0.11 -3.95 -1.55; N 2.65 1.88 -2.86; N 0.10 1.22 -4.16; N -2.04 -0.72 4.00; N -2.02 3.20 2.70; Ta -0.75 -4.59 0.40; Ta 3.96 -1.34 2.09; Ta -0.76 4.53 -0.92; N -2.05 -3.25 2.79; N 0.50 2.51 4.00; Ta 1.79 3.83 -2.20; Ta -0.74 3.18 -3.51; Ta -3.28 -0.07 -3.51; Ta 1.33 0.56 4.66; Ta -0.74 -3.31 -3.52; Ta 4.36 0.59 -2.21; Ta -0.74 -0.74 -4.82; N -4.96 0.03 -0.32; N 3.04 -0.73 3.99; N -2.44 -2.02 -4.16; Ta 1.35 -4.61 2.09; Ta 3.88 1.24 3.33; N 2.65 -2.01 -4.17; N -4.59 0.00 2.79; N 0.49 -1.39 5.31; Ta -1.20 -2.68 4.67; N 0.50 -3.95 4.01; Ta 1.80 2.50 -4.82; Ta 1.35 4.48 3.34; N 0.12 5.13 -2.88; N -2.05 1.85 5.31; N -2.44 0.55 -5.47; Ta -3.75 0.56 4.67; Ta -1.21 -0.10 5.97; N 0.11 -2.69 -5.47; N 2.65 0.55 -5.46; Ta -1.21 3.79 4.65; N 3.03 1.85 5.32; Ta -0.74 1.83 -6.13; Ta 1.80 -3.97 -4.83; Ta 4.34 -0.73 -4.82; Ta 1.80 -1.40 -6.12; N 0.11 3.79 -5.47; N 0.11 -5.26 -4.17; N 0.48 1.19 6.62; N 0.11 -0.12 -6.77; Ta 1.33 3.14 5.97; Ta 1.34 -3.34 5.96; Ta -3.28 -1.40 -6.13; Ta 3.87 -0.10 5.97; N -2.06 -2.05 6.62; N 0.49 5.09 5.32; Ta 1.33 -0.76 7.27; N 3.03 -2.05 6.61; Ta -0.74 -4.64 -6.13; Ta 1.80 1.17 -7.43; Ta -0.74 -2.07 -7.43; Ta -1.21 2.47 7.27; N -2.43 3.12 -6.78; N -2.44 -3.35 -6.78; N -2.06 0.52 7.92; Ta -3.28 1.17 -7.43; Ta -3.76 -0.76 7.27; N 0.48 -2.72 7.92; Ta -1.21 -4.00 7.28; N -4.98 -0.12 -6.78; N 0.11 2.45 -8.08; N -2.43 -0.79 -8.08; N 0.48 -5.28 6.62; N 3.03 0.52 7.92; N 2.65 -0.79 -8.08; Ta -0.74 4.40 -7.43; Ta -1.21 -1.43 8.58; Ta -0.74 0.50 -8.74; N 0.48 3.76 7.92; Ta 1.33 1.81 8.58; N 0.11 -4.03 -8.08; N 0.48 -0.14 9.23; Ta 1.81 -2.74 -8.74; N 0.11 -1.46 -9.38; Ta 3.87 -1.43 8.58; Ta 1.81 3.73 -8.74; Ta 4.35 0.50 -8.74; Ta 1.33 -4.66 8.58; N -2.43 1.78 -9.39; N 2.65 1.78 -9.38; N -2.06 3.10 9.23; Ta -1.22 1.15 9.88; N -2.06 -3.38 9.23; Ta 1.33 -2.09 9.88; Ta 1.81 -0.17 -10.04; N -4.61 -0.14 9.23; Ta -0.73 3.07 -10.04; Ta -3.28 -0.17 -10.04; Ta -0.73 -3.40 -10.04; N 0.11 5.02 -9.39; Ta 3.87 1.15 9.89; N 0.11 1.11 -10.70; N -2.07 -0.81 10.54; N 0.48 2.43 10.54; Ta 1.33 4.38 9.89; N 3.02 -0.81 10.54; N -2.44 -2.13 -10.70; N 2.65 -2.13 -10.70; Ta 1.32 0.48 11.19; N 0.48 -4.05 10.54; Ta -0.74 -0.85 -11.37; Ta -1.22 -2.76 11.19; Ta 1.80 2.39 -11.37; Ta -3.76 0.48 11.19; Ta -1.22 3.72 11.19; N 0.48 -1.47 11.84; N 0.11 -5.36 -10.70; N -2.06 1.77 11.84; N -2.44 0.39 -11.93; Ta 4.35 -0.85 -11.37; Ta 1.80 -4.09 -11.37; N 2.65 0.39 -11.93; N 0.11 -2.85 -11.93; N 3.02 1.77 11.84; N 0.11 3.63 -11.93; Ta -1.22 -0.18 12.50; Ta -0.79 1.73 -12.62; Ta 1.76 -1.51 -12.62; N 0.48 5.00 11.84; Ta 1.32 3.06 12.50; Ta 1.32 -3.41 12.50; Ta 3.86 -0.18 12.50; Ta -3.33 -1.51 -12.62; N 0.48 1.10 13.16; N 0.29 -0.23 -13.45; N -2.06 -2.13 13.16; Ta -0.79 -4.74 -12.62; N 3.03 -2.13 13.16; Ta 1.33 -0.85 13.83; N -2.25 3.00 -13.45; N -2.25 -3.47 -13.45; Ta -1.22 2.38 13.83; N 0.48 -5.37 13.16; N -4.79 -0.23 -13.45; Ta -3.76 -0.85 13.83; Ta -1.17 -1.51 -14.28; Ta 1.37 1.73 -14.28; Ta -1.22 -4.09 13.83; N -2.06 0.39 14.38; N 0.48 -2.85 14.38; N 3.02 0.39 14.38; N 0.48 3.63 14.38; Ta -3.71 1.73 -14.28; Ta -1.17 4.97 -14.28"}, "run_times": ["relaxations with the learned potential PET-MAD, which propose the guest's sites, 3 runs (128 to 176 atoms): 84 to 261 s each on 16 vCPUs (AMD EPYC, Intel Xeon).", "r²SCAN relaxation, 3 runs (128 atoms): 194 to 342 s each on 8 vCPUs (AMD EPYC, Intel Xeon).", "r²SCAN single point, with a search for lower electronic states, in the DFT code, 3 runs (128 to 176 atoms): 44 to 211 s each on one H200.", "r²SCAN single point, with a search for lower electronic states, in the DFT code, 5 runs (128 to 176 atoms): 491 to 3,422 s each on 16 vCPUs (AMD EPYC, Intel Xeon, Intel Xeon 6975P-C).", "PBEsol stresses of the perfect crystal, for its lattice, in the DFT code (2 atoms): 7 s on 16 vCPUs (AMD EPYC).", "PBEsol single point, with a search for lower electronic states, in the DFT code (128 atoms): 897 s on 16 vCPUs (Intel Xeon).", "PBEsol single point, with a search for lower electronic states, in the DFT code, 3 runs (128 to 176 atoms): 30 to 56 s each on one H200.", "RPBE stresses of the perfect crystal, for its lattice, in the DFT code (2 atoms): 10 s on 16 vCPUs (AMD EPYC).", "RPBE single point, with a search for lower electronic states, in the DFT code (128 atoms): 273 s on 16 vCPUs (AMD EPYC).", "RPBE single point, with a search for lower electronic states, in the DFT code, 2 runs (128 to 176 atoms): 25 to 75 s each on one H200.", "r²SCAN relaxation, in which at least one calculation stopped for want of memory, 5 runs: 189 to 498 s each on 8 vCPUs (AMD EPYC, AMD EPYC 9755, Intel Xeon).", "r²SCAN relaxation, 4 runs (176 atoms): 242 to 490 s each on 16 vCPUs (AMD EPYC, Intel Xeon).", "r²SCAN relaxation, 6 runs (176 to 432 atoms): 19 to 185 s each on one H100.", "PBEsol single point, with a search for lower electronic states, in the DFT code, 3 runs (176 atoms): 35 to 59 s each on one H100.", "RPBE single point, with a search for lower electronic states, in the DFT code, 4 runs (176 atoms): 33 to 89 s each on one H100.", "r²SCAN relaxation (176 atoms): 93 s on one H200.", "r²SCAN single point, with a search for lower electronic states, in the DFT code, 5 runs (128 to 432 atoms): 42 to 480 s each on one H100."]}